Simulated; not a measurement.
{"formula": "InSnS2Br", "space_group": "P2_1/m", "property": "one free layer's structure and bands, and the energy to peel it off the crystal", "method": {"name": "r²SCAN+rVV10, with HSE06 for the gap that is marked so", "program": "dft", "known_error": "In our tests its exfoliation energies lay within the wide scatter of measurements for three crystals and 35% under the one measurement for a fourth, the gaps of 11 monolayers were on average a fifth narrower than tunnelling spectra give on a substrate (which itself narrows them), and the ionisation energies of three dichalcogenides were within 0.15 eV of the usual values on a substrate, so that with the narrow gaps their affinities came out 0.4 to 0.6 eV too large, while wide-gap BN's ionisation energy was 1.5 eV too small. Those tests were all without HSE06."}, "notes": ["X lies along the layer's a, and Y along its b.", "The layer's other figures leave out spin–orbit coupling.", "The shortest contact between the crystal's layers is S–Br.", "The layer was relaxed with about 14 Å of vacuum between its images, keeping its symmetry, and wasn't tested for distortions or unstable vibrations. Its cell is converged to about 0.3% by its stress, with any steps made between relaxations in fixed cells.", "The space group and the ground state are the bulk crystal's, as are the sizes of the errors in the later notes, though their warnings about the method hold for the layer too.", "The remaining notes are on the crystal's structure and ground state.", "The gap in r²SCAN+rVV10 is typically 20 to 30% too narrow, by our tests."], "caution": "Some of these results are doubtful; see the notes after them.", "values": {"exfoliation_energy_meV_per_Å2": 19.5, "exfoliation_energy_meV_per_atom": 85, "layer_band_gap_eV": 2.01, "layer_gap_is_direct": false, "layer_least_direct_gap_eV": 2.14, "layer_valence_top_at": "Y", "layer_conduction_bottom_at": "Γ", "layer_band_gap_hse06_eV": 2.51, "layer_band_gap_with_spin_orbit_eV": 2.01, "layer_ionisation_energy_eV": 6.42, "layer_electron_affinity_eV": 4.41, "layer_magnetic_order": "none", "layer_thickness_between_outermost_nuclei_Å": 6.48, "layer_strain_when_freed_percent": {"least": -3.1, "greatest": 2.1}, "layer_spacing_in_the_crystal_Å": 6.34, "shortest_contact_between_layers_Å": 3.41}, "structure": {"free_layer": {"layer_group_in_its_standard_setting": "p2_1/m11", "cell": {"a": 5.586, "b": 7.726, "gamma": 90.0}, "columns": ["element", "x", "y", "height_Å"], "atoms": [["In", 0.75, 0.1363, -0.774], ["In", 0.25, 0.8637, 0.774], ["Sn", 0.75, 0.616, -1.345], ["Sn", 0.25, 0.384, 1.345], ["S", 0.25, 0.6024, -0.648], ["S", 0.25, 0.1382, -0.476], ["S", 0.75, 0.8618, 0.476], ["S", 0.75, 0.3976, 0.648], ["Br", 0.75, 0.1726, -3.238], ["Br", 0.25, 0.8274, 3.238]], "relaxed_in": "r²SCAN+rVV10"}, "bulk_crystal": {"cell": {"a": 6.381, "b": 5.474, "c": 7.972, "beta": 83.79}, "sites": [["In", "2e", 0.1035, 0.25, 0.1361], ["Sn", "2e", 0.2331, 0.25, 0.591], ["S", "2e", 0.9007, 0.25, 0.4189], ["S", "2e", 0.9511, 0.25, 0.8644], ["Br", "2e", 0.4913, 0.25, 0.1771]], "relaxed_in": "r²SCAN+rVV10", "starting_structure": "a calculated one from the Alexandria database"}}, "ground_state": {"method": "r²SCAN+rVV10", "program": "dft", "energy_above_hull_meV_per_atom": 48, "magnetic_order": "none"}, "notes_on_the_results": {"notes": ["The crystal's layers may have a better stacking, from which peeling would take more, but the search for it didn't settle.", "Where the edges lie is less sure than the gap, since other valleys may come close.", "In HSE06, by the DFT code, at the same positions and without spin–orbit coupling, the layer's gap is 2.51 eV, indirect by 0.12 eV. The crystal's gap in HSE06 is 1.96 eV.", "In the DFT code's r²SCAN+rVV10, the layer's gap is 2.01 eV with spin–orbit coupling and 2.01 eV without."]}, "run_times": {"this_property": ["r²SCAN+rVV10 single point, 16 runs (10 atoms): from 5 s (75 k-points) to 36 s (15 k-points, cell with vacuum) on 4 vCPUs, summing to 4.9 min.", "r²SCAN+rVV10 single point (10 atoms, 75 k-points): 8 s on 16 vCPUs (Intel Xeon).", "r²SCAN+rVV10 relaxation in a fixed cell, 6 runs (10 atoms, 15 k-points, cell with vacuum): from 10 s (5 steps) to 17 s (8 steps) on 16 vCPUs (Intel Xeon), summing to 84 s.", "r²SCAN+rVV10 single point with band energies, 4 runs (10 atoms, 12 k-points, cell with vacuum): from 9 s (bands at 45 k-points) to 12 s (bands at 22 k-points) on 16 vCPUs, summing to 42 s.", "HSE06 single point with band energies (10 atoms, 12 k-points, bands at 2 k-points, cell with vacuum): 15 s on 32 vCPUs (Intel Xeon).", "HSE06 single point with band energies (10 atoms, 75 k-points, bands at 5 k-points): 12 s on 16 vCPUs (AMD EPYC).", "r²SCAN+rVV10+SOC single point with band energies (10 atoms, 8 k-points, bands at 13 k-points, cell with vacuum): 17 s on 16 vCPUs (AMD EPYC).", "Together these used 71 vCPU-minutes."]}}